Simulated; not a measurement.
{"formula": "Pb2Sb2O7", "space_group": "Ima2", "property": "refractive index and optical absorption", "method": {"name": "r²SCAN by independent particles, moved to HSE06's gap, without excitons, local fields, phonons or spin–orbit coupling", "program": "dft", "known_error": "In our tests on 54 crystals with direct gaps over 1.2 eV, it missed the refractive index measured below the gap by 3% on average, while Abbe numbers were about a quarter too high, and absorption near the edge was often only half the measured."}, "notes": ["If p, d or f levels of Pb and Sb form a band edge, spin–orbit coupling mixes them, which can brighten a weak or forbidden transition, though not one that parity forbids, and can shrink the spread between polarisations.", "The onsets share the error of HSE06's gap. In our tests on 31 oxides and halides of Zn, Cd, Ga, In, Ge, Sn or Sb, HSE06's gap was nearly always narrower than the measured one, by 0.55 eV on average.", "The remaining notes are on the crystal's structure and ground state.", "The gap in r²SCAN is typically 20 to 30% too narrow, by our tests."], "structure": {"cell": {"a": 10.47, "b": 7.903, "c": 7.505}, "sites": [["Pb", "4a", 0, 0, 0], ["Pb", "4b", 0.25, 0.2072, 0.2797], ["Sb", "4a", 0, 0, 0.5134], ["Sb", "4b", 0.25, 0.7477, 0.2613], ["O", "4b", 0.25, 0.6587, 0.5122], ["O", "8c", 0.0891, 0.2136, 0.5063], ["O", "8c", 0.1159, 0.577, 0.2132], ["O", "8c", 0.1215, 0.572, 0.8142]], "relaxed_in": "r²SCAN", "starting_structure": "a calculated one from the Materials Project"}, "values": {"refractive_index_at_long_wavelengths": 2.17, "electronic_permittivity": 4.69, "refractive_index_at_589_nm": 2.24, "refractive_index_at_589_nm_by_polarisation": {"along a": 2.23, "along b": 2.26, "along c": 2.23}, "birefringence_at_long_wavelengths": 0.031, "birefringence_at_589_nm": 0.036, "abbe_number": 20, "onset_of_direct_absorption_at_1_per_μm_eV": 3.49, "onset_above_band_gap_eV": 0.29, "onset_of_direct_absorption_at_10_per_μm_eV": 4.18, "direct_absorption_at_589_nm_per_μm": 0, "efficiency_of_an_ideal_solar_cell_0.5_μm_thick_by_direct_absorption_percent": 1.3}, "ground_state": {"method": "r²SCAN", "program": "dft", "energy_above_hull_meV_per_atom": 4, "magnetic_order": "none"}, "notes_on_the_results": {"notes": ["Every transition is moved up by 0.80 eV, which makes the least direct gap 3.35 eV, as in HSE06. The band gap in HSE06 is 3.19 eV, and without phonons nothing is absorbed between the two.", "The transition across r²SCAN's least direct gap, at Γ, is forbidden or nearly so: its Kane energy 2|p|²/m is under 0.01 eV. The first transition at that point whose mean Kane energy is 1 eV or more lies 1.79 eV higher.", "Some polarisation reaches 1 per μm at 3.47 eV, and at 3.61 eV all of them do, a spread of 0.14 eV. By axis, it is first reached at 3.60 eV along a, 3.61 eV along b and 3.47 eV along c.", "Up to 10 eV, the mean ε₂, smoothed, has peaks of 3.3 at 4.5 eV and 5.5 at 9.1 eV.", "Sunlight (AM1.5G) offers 1.1 mA/cm² above the band gap of 3.19 eV, of which a film 500 nm thick on a mirror, with no reflection at its front, absorbs 0.5 by direct transitions. With only the radiative loss of a perfect absorber with that gap, a film's efficiency would be 1.3%.", "Spin–orbit coupling, which is left out, narrows the band gap by 0.07 eV, but hardly changes the least direct one."]}, "run_times": {"this_property": ["HSE06 single point with band energies (22 atoms, 3×3×3 k-mesh, bands at 7 k-points): 69 s on 16 vCPUs (AMD EPYC).", "r²SCAN single point with independent-particle optics, 2 runs (22 atoms, 72 k-points): 39 s (1 k-point for the optics, 35 empty bands) and 12 min (67 empty bands) on 4 vCPUs (AMD EPYC).", "Together these used 70 vCPU-minutes."]}}